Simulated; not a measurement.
{"formula": "SrMgIn2I6", "space_group": "R3", "property": "orbital make-up of the electronic states", "method": {"name": "r²SCAN+rVV10, with Löwdin's projections of the states", "program": "our DFT code", "known_error": "In our tests on 61 crystals, our DFT code and VASP agreed within 0.05 eV on a centre and 1 point on a share nine times in ten, but another choice of orbitals often changes a share by 10 to 60% of itself, and typically moves a centre by 0.1 eV, or by 0.3 for an early metal's d and 0.7 for a metal's p."}, "notes": ["Our DFT code projects the states on free atoms' orbitals, made orthogonal by Löwdin's method, and our own script averages over energy, so counts and shares are approximate.", "A shell's centre is the mean energy of the middle 80% of its filled states, over all its element's atoms, and its marks are the means around their 10% and 90% points. Its count includes its share of the bonds, so a formally empty shell has one too.", "Energies are from the valence-band top, and states are counted down to −17 eV. A shell may have gaps between its marks, so its centre is a mean and needn't be a level. Weight in a distant band can pull a mark far out, and the centre too.", "The shares of the highest filled and the lowest empty state are means over any states that are degenerate with them. Those within 0.3 eV can differ, since a flatter band nearby can outweigh that state.", "The rest of the states lies in shells that aren't named, such as most elements' outer s, or in no orbital, as between the atoms. Most metals' empty p shells aren't projected on, so their neighbours' counts and shares take in part of that weight.", "The empty d shell of Sr is projected on for the shares, and not for the counts.", "The d shell of Sr is wide enough to take in part of the neighbours' states, so its weight in the filled states can be too high.", "These states are calculated without spin–orbit coupling, which would split I 5p and In 5p.", "The remaining notes are on the crystal's structure and ground state.", "The gap of a halide in r²SCAN+rVV10 is typically 25 to 35% too narrow, by our tests.", "With spin–orbit coupling a gap in r²SCAN+rVV10 is usually too narrow, so it needn't be nearer the real one than the gap without."], "values": {"filled_shells": {"In 5s": {"electrons_per_atom": 2.0, "centre_eV": -2.49, "lower_mark_eV": -4.2, "upper_mark_eV": -0.1}, "In 5p": {"electrons_per_atom": 0.9, "centre_eV": null, "lower_mark_eV": null, "upper_mark_eV": -1.2}, "I 5p": {"electrons_per_atom": 5.5, "centre_eV": -1.85, "lower_mark_eV": -3.4, "upper_mark_eV": -0.7}}, "shares_within_0.3_eV_of_the_valence_band_top_percent": {"I 5p": 61, "In 5s": 35, "Sr 4d": 2, "In 5p": 1, "the rest": 2}, "shares_within_0.3_eV_of_the_conduction_band_bottom_percent": {"In 5p": 57, "Sr 4d": 11, "I 5p": 9, "the rest": 22}, "shares_of_the_highest_filled_state_percent": {"I 5p": 57, "In 5s": 38, "In 5p": 2, "Sr 4d": 1, "the rest": 2}, "shares_of_the_lowest_empty_state_percent": {"In 5p": 77, "I 5p": 8, "Sr 4d": 1, "the rest": 13}}, "structure": {"cell": {"a": 8.371, "c": 20.461}, "sites": [["Sr", "3a", 0, 0, 0], ["Mg", "3a", 0, 0, 0.498], ["In", "3a", 0, 0, 0.2872], ["In", "3a", 0, 0, 0.7911], ["I", "9b", 0.014, 0.4092, 0.2405], ["I", "9b", 0.0785, 0.7128, 0.0781]], "relaxed_in": "r²SCAN+rVV10", "starting_structure": "a calculated one from the Alexandria database"}, "ground_state": {"method": "r²SCAN+rVV10", "program": "our DFT code", "energy_above_hull_meV_per_atom": 77, "magnetic_order": "none"}, "notes_on_the_results": {"notes": ["Part of In 5p lies far down, among the s bands, which pull its lower mark down to −12.0 eV, and can pull its centre too, which comes out at −3.35 eV, so neither is given as a value."]}, "run_times": {"this_property": ["Our DFT code, r²SCAN+rVV10 single point with density of states, 2 runs (10 atoms, 4×4×4 k-mesh, 8×8×8 k-mesh for the density of states): 52 to 74 s each on 16 vCPUs (Intel Xeon).", "Of these, the runs added for the analysis of the shells (methods run: r²SCAN+rVV10) used 14 vCPU-minutes.", "Of these, the runs added for the analysis of the band edges (methods run: r²SCAN+rVV10) used 20 vCPU-minutes.", "A calculation may also rest on runs that weren't added for it."]}}